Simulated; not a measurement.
{"formula": "MnF5", "space_group": "Pnma", "property": "lattice thermal conductivity", "of": {"temperature_K": 300}, "method": {"name": "harmonic phonons by finite displacements in r²SCAN+U+rVV10", "program": "Our DFT code for the forces and phonopy 4.13 for the interpolation, with our own scripts for the force constants and sums", "known_error": "In our tests of r²SCAN, 11 of 136 crystals with a measured structure had an imaginary mode, and in 7 crystals whose lowest mode was at 20i to 73i cm⁻¹, VASP's lay within 9 cm⁻¹ of it."}, "notes": ["The remaining notes are on the crystal's structure and ground state.", "In our tests on five chlorides and bromides, the gap in r²SCAN with a U was up to 1.5 eV too narrow. We have tested no fluoride, whose gap may be several eV too narrow.", "r²SCAN+U+rVV10 can choose the wrong magnetic order, or give one to a crystal that really has none."], "caution": "Some of these results are doubtful; see the notes after them.", "values": {"conductivity_W_per_m_K": null}, "structure": {"cell": {"a": 5.25, "b": 7.877, "c": 7.502}, "sites": [["Mn", "4c", 0.264, 0.25, 0.0783], ["F", "4c", 0.0888, 0.25, 0.3047], ["F", "4c", 0.4257, 0.25, 0.8833], ["F", "4c", 0.4804, 0.25, 0.5305], ["F", "8d", 0.2273, 0.536, 0.6191]], "relaxed_in": "r²SCAN+U+rVV10 (U = 1.7 eV on Mn)", "starting_structure": "a guess, made by putting other elements into another crystal's structure, and relaxing or resizing it with learned potentials"}, "ground_state": {"method": "r²SCAN+U+rVV10", "program": "our DFT code", "energy_above_hull_meV_per_atom": 74, "magnetic_order": "ferromagnetic"}, "notes_on_the_results": {"notes": ["No conductivity was calculated, since the Boltzmann equation needs every phonon to be real.", "There are imaginary modes at 6 of the 8 wavevectors that were calculated. The lowest calculated mode is 53i cm⁻¹ at Γ. It has 99% of its kinetic energy on F. F moves furthest. So the crystal would distort at 0 K, unless zero-point motion prevents it. Heat can make such a structure stable, which harmonic phonons can't show.", "The remaining notes are on the crystal's structure and ground state.", "Another structure of this formula, one built by analogy with a form of CrF₅, in space group Pbcm, lies 16 meV per atom below the crystal."]}, "run_times": {"this_property": ["Our DFT code, r²SCAN+U+rVV10 single point, 93 runs (spin-polarised): from 37 s (24 atoms, 192 k-points) to 7.8 min (48 atoms, 96 k-points) on 16 vCPUs, summing to 4.4 h.", "Our DFT code, PBEsol+U single point, 11 runs (24 atoms, spin-polarised): from 17 s to 35 s (both of those: 45 k-points) on 4 vCPUs (Intel Xeon), summing to 4.2 min.", "Our DFT code, PBEsol+U single point (24 atoms, 128 k-points, spin-polarised): 11 s on 16 vCPUs (AMD EPYC).", "Our DFT code, PBEsol+U search for the lowest filling of the orbitals, 2 runs (24 atoms, 12 k-points, spin-polarised, light settings): 22 s to 2.0 min each on 4 vCPUs (Intel Xeon).", "Our DFT code, PBEsol+U relaxation, 3 runs (24 atoms, spin-polarised): from 7 s (54 k-points, 2 steps) to 34 s (72 k-points, 16 steps) on 16 vCPUs (AMD EPYC), summing to 51 s.", "Our DFT code, PBEsol+U single point with band energies, 2 runs (24 atoms, 90 k-points, spin-polarised): 11 s (bands at 4 k-points) and 17 s (bands at 88 k-points) on 16 vCPUs (AMD EPYC).", "Our DFT code, PBEsol+U DFPT permittivity and Born charges with their ground state (24 atoms, 90 k-points, further k-points of its own for the field's response, spin-polarised): 86 s on 16 vCPUs (AMD EPYC).", "phonopy, phonon spectrum and thermal properties from given force constants (24 atoms): 6 s on 4 vCPUs (AMD EPYC).", "phonopy, phonon density of states from given force constants (24 atoms): 3 s on 4 vCPUs (AMD EPYC).", "Together these used 72 vCPU-hours."]}}